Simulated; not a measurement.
{"stack_from_the_bottom_up": "NiAl(110) | about 7.5 O atoms per nm² | NiAl(110)", "subject": "The electrical resistance and the adhesion of a join that holds foreign atoms, such as an etch, a precursor or the air leaves, as at the floor of a via in a chip's wiring.", "series": ["Conductors on both sides of about 7.5 O atoms per nm² (what changes is the conductor)", "NiAl(110) | about 7.5 O atoms per nm² | another conductor (what changes is that conductor, and with it the match of the lattices)", "O between two crystals of NiAl(110) (what changes is its amount)", "About 7.5 foreign atoms per nm² between two crystals of NiAl(110) (what changes is their element)"], "method": {"structure": "Plane-wave PAW r²SCAN in our DFT code, at 0 K, with a smooth cutoff centred on 540 eV and no spin–orbit coupling. The slab has 108 atoms and 58 Å², with vacuum beyond it and a dipole correction. Its crystals share one plane lattice, at which each bulk was relaxed along the normal. Each lead's outer planes keep that bulk's spacing, and the upper ones move as one block. The rest was relaxed with 12 k-points in the plane and 0.2 eV of Gaussian smearing, without spin.", "search": "The learned potentials PET-MAD-XS and PET-MAD proposed forms, in 1,575 relaxations and short anneals. Those varied each crystal's translation and twin, the foreign atoms' places, those of a compound's unlike atoms, and the number of each lead's atoms at its face (by whole formula units), which come from or go to its bulk. 2 of 4 independent searches ended within 0.01 J/m² of PET-MAD's lowest. r²SCAN relaxed 12 forms, and the lowest that kept both leads' crystals whole is given. The faces, their orientation and the repeat were chosen, and the foreign atoms were kept at the join and from forming a gas's molecules, so their loss wasn't tried.", "resistance": "Landauer transmission at zero bias between two semi-infinite perfect crystals, from plane-wave PAW DFT in our DFT code, in r²SCAN, PBEsol and LAK (the meta-GGA of Lebeda, Aschebrock and Kümmel), all on one structure. The junction's potential comes from a slab of 208 atoms, with about 15 Å or more of each crystal, k-points that span 38 Å or more, a Gaussian smearing of 0.1 eV and no search for lower electronic states. Each crystal's potential comes from a bulk run of its own. The plane waves fade out smoothly around 540 eV in r²SCAN, 510 eV in PBEsol and 570 eV in LAK. The conductance per area, G, is averaged over the electrons' energies at 300 K, with the atoms at rest, and is summed over 86 inequivalent k-points in r²SCAN, on a fixed mesh of 14×12. With G₁ and G₂ the perfect crystals' ballistic conductances, the specific resistance is 1/G − (1/G₁ + 1/G₂)/2, a formula that takes the arriving electrons' directions to be randomised. 1 fΩ m² is 10⁻¹⁵ Ω m².", "adhesion": "The work of separation is the least that was found for a cut at the join, with the foreign atoms free to take any place on either face, so a fast crack may need more. The leads' atoms only relax after each such move, though that can rebuild a face. None comes from or goes to the bulk on parting, so the faces keep any vacancies of the join. The potentials relaxed 690 partings, and r²SCAN their best 6. Those came from two independent searches, whose works agreed within 0.01 J/m². They tried other places for the foreign atoms only in cuts that ran among them or within about a plane of the nearest, though then from any depth, and only relaxed the other cuts. Since that had left out the weakest of their cuts, two more searches tried other places there too, in 690 partings. r²SCAN relaxed 3 of those, and the lowest is given, as it needs 0.12 J/m² (4.2%) less on the relaxations' k-points. The other search of that cut ended 0.02 J/m² higher. Each half keeps the stack's plane lattice, and was shaken and relaxed by r²SCAN, with no other search for reconstructions. The energies are single points with 30 k-points and 0.15 eV of smearing, extrapolated to none, each with a search for lower electronic states, which tries other magnetic orders in r²SCAN only. PBEsol and RPBE use r²SCAN's structures, scaled evenly to their own mean volume of the two leads."}, "checks_and_errors": {"resistance": "This method missed its lab check. On sharp joins of 27 pairs of elemental metals, the main method differed from the resistances measured in cold, mostly sputtered multilayers by a factor of 1.8 on average, with 16 too high, and several off by over threefold. A magnet counted by a quarter of the sum of its two spins' resistances. Without the 4 pairs that mix most in those samples the mean factor was 1.6. Where two pairs' measurements differ by over 75%, it ordered them rightly 83% of the time. Through a layer of h-BN it was many orders of magnitude under the one measurement, whose transferred sheet may not have been in clean contact. We found no usable measurement for a conducting liner, a residue or a compound's join. As a second code, SIESTA with TBtrans repeated 88 of our smaller junctions in PBEsol, on the same structures and by the same formula. Of those, 53 had a liner or residue, and 81 were drawn at random. It gave no result on 2 more. It hadn't finished 2 more. Our DFT code's whole resistance differed from SIESTA's by a median 1.9%, and by at most 17%.", "adhesion": "Works of adhesion missed our lab check, on 12 similar pairs, nearly all with Cu. Clean cells at 0 K differed from the measurements, most of which were made hot, by 99% of their size on average (10 too high).", "our_tests_of_these_stacks": "In 12 stacks, longer leads with refined k-points moved the resistance by under 4%, but by 9% through graphene. In eight, denser k-points moved the work by under 1%. The structure is far less sure. Nearly tied forms have differed twofold in resistance. In ten such joins a repeat of 1.6 to 2 times the area, with nearly the same amount, changed the resistance by a median 11% and by up to 33%. It changed the work by a median 11% and by up to 43%, except that the weakest join's doubled. Those changes include any misses of the searches. In 12 drawn at random, a search of twice the effort from another seed ended over 0.01 J/m² lower twice and higher twice, by up to 0.09 J/m² (about 4% of a typical work). ", "limits": "A join with foreign atoms is in the lowest form that was found with the conductors' faces free to rearrange, and not as a process would leave it. Leads of one conductor are aligned or twinned, so their clean join has no ordinary grain boundary and little or no resistance, whereas two conductors' has its own. The repeat is too small for wide islands. Semilocal functionals can make an oxide or a halide conduct too well."}, "layers_in_r²SCAN": {"lower NiAl": {"crystal": "CsCl type", "surface_cells": 5, "principal_strains_in_the_plane_percent": [0.0, 0.0], "strain_along_the_normal_percent": 0.0}, "O": {"atoms": {"O": 4}, "atoms_per_nm2": 6.9, "range_of_their_heights_A": 0.35}, "upper NiAl": {"crystal": "CsCl type", "surface_cells": 5, "principal_strains_in_the_plane_percent": [0.0, 0.0], "strain_along_the_normal_percent": 0.0, "least_angle_between_its_closest_rows_and_those_of_the_crystal_below_deg": 0}, "the_conductor's_atoms_at_the_join_beyond_two_perfect_faces": 4}, "resistance": {"by_method": {"r²SCAN": {"specific_resistance_fOhm_m2": 1.76, "conductance_per_fOhm_m2": 0.3657, "perfect_crystal's_ballistic_conductance_per_fOhm_m2": 1.03, "percent_of_channels_reflected": 64.4, "change_in_the_resistance_on_every_other_k_point_percent": 1.7}, "PBEsol": {"specific_resistance_fOhm_m2": 1.7, "conductance_per_fOhm_m2": 0.3744, "perfect_crystal's_ballistic_conductance_per_fOhm_m2": 1.03, "percent_of_channels_reflected": 63.7, "change_in_the_resistance_on_every_other_k_point_percent": 2.1}, "LAK": {"specific_resistance_fOhm_m2": 1.83, "conductance_per_fOhm_m2": 0.3568, "perfect_crystal's_ballistic_conductance_per_fOhm_m2": 1.02, "percent_of_channels_reflected": 65.2, "change_in_the_resistance_on_every_other_k_point_percent": 1.7}}, "range_across_methods_as_percent_of_their_mean": 7.1, "what_it_adds_to_a_via_of_10_by_10_nm_in_r²SCAN_ohm": 17.6}, "adhesion": {"the weakest cut": {"work_of_separation_J_m2": {"r²SCAN": 2.81, "PBEsol": 2.86, "RPBE": 2.13}, "O_atoms_on_each_half": {"lower": 0, "upper": 4}, "outer_layers_of_each_relaxed_half_ending_at_its_face": {"lower": "5 Al + 5 Ni / 5 Al + 5 Ni / 5 Al + 5 Ni", "upper": "4 Al + 3 Ni (over 0.7 Å) / 4 Al + 3 Ni + 3 O (over 1.3 Å) / 1 O"}, "work_functions_of_the_parted_faces_in_r²SCAN_eV": {"lower half": 4.81, "upper half": 4.7}}}, "other_low_forms": [{"r²SCAN_energy_over_the_given_form_J_m2": 0.059, "the_conductor's_atoms_at_the_join_beyond_two_perfect_faces": 6, "r²SCAN_specific_resistance_fOhm_m2": 1.63}, {"r²SCAN_energy_over_the_given_form_J_m2": 0.066, "r²SCAN_specific_resistance_fOhm_m2": 1.78}], "with_copper_for_comparison": {"Cu(111) | about 7.5 O atoms per nm² | Cu(111)": {"specific_resistance_fOhm_m2": {"r²SCAN": 1.27, "PBEsol": 1.19, "LAK": 1.32}, "work_of_separation_J_m2": {"r²SCAN": 1.55, "PBEsol": 1.49, "RPBE": 0.67}}}, "bonds_and_charges_in_r²SCAN": {"O": {"its_atoms": {"O": {"atoms": 4, "mean_bader_charge_e": -1.81}}, "their_neighbours": {"O-O": {"shortest_A": 2.39}, "O-Al": {"shortest_A": 1.77, "within_2.24_A": {"for_each_atom": 3.5, "mean_A": 1.86}}, "O-Ni": {"shortest_A": 2.87}}, "the_leads'_atoms_that_it_touches_beyond_that_range": {"Al": {"atoms": 8, "mean_bader_charge_e": 2.07}}}, "the leads' deeper relaxed planes": {"lower NiAl": {"Al": {"atoms": 10, "mean_bader_charge_e": 1.86}, "Ni": {"atoms": 10, "mean_bader_charge_e": -1.95}}, "upper NiAl": {"Ni": {"atoms": 10, "mean_bader_charge_e": -1.83}, "Al": {"atoms": 10, "mean_bader_charge_e": 1.94}}}, "net_bader_charge_e_per_nm2": {"O": -12.5}}, "notes": ["From the bottom up, the repeat's layers of atoms around the O are 5 Al + 5 Ni / 4 Al + 3 Ni / 4 O / 4 Al + 3 Ni / 6 Ni + 4 Al, with 2.0, 1.0, 1.0 and 2.0 Å between their mean heights. The plane there that the fewest bonds between the leads' atoms cross has 52% as many as in the lower crystal, counting a bond as fading from 2.55 to 2.85 Å.", "On parting, 3 Al + 2 Ni of the leads moved by over 1 Å (up to 1.7), and the work includes whatever that rebuilding gains."], "structure": {"about": "The relaxed slab. Its first 20 atoms and its next 20 are perfect crystal, which the lower and the upper lead continue.", "cell_A": [[7.0148, 0.0, 0.0], [2.3382, 8.267, 0.0], [0.0, 0.0, 34.0]], "atoms_A": [["Al", 7.015, 2.48, 8.525], ["Al", 2.338, 5.787, 8.525], ["Al", 2.338, 0.827, 8.525], ["Al", 4.676, 4.133, 8.525], ["Al", 7.015, 7.44, 8.525], ["Ni", 4.676, 1.653, 8.525], ["Ni", 7.015, 4.96, 8.525], ["Ni", 0.0, 0.0, 8.525], ["Ni", 2.338, 3.307, 8.525], ["Ni", 4.676, 6.614, 8.525], ["Al", 5.846, 0.827, 6.5], ["Al", 1.169, 4.133, 6.5], ["Al", 3.507, 7.44, 6.5], ["Al", 3.507, 2.48, 6.5], ["Al", 5.846, 5.787, 6.5], ["Ni", 3.507, 0.0, 6.5], ["Ni", 5.846, 3.307, 6.5], ["Ni", 8.184, 6.614, 6.5], ["Ni", 1.169, 1.653, 6.5], ["Ni", 3.507, 4.96, 6.5], ["Ni", 6.335, 6.29, 24.679], ["Ni", 6.335, 1.33, 24.679], ["Ni", 1.659, 4.637, 24.679], ["Ni", 3.997, 7.944, 24.679], ["Ni", 3.997, 2.984, 24.679], ["Al", 8.674, 7.117, 24.679], ["Al", 1.659, 2.157, 24.679], ["Al", 3.997, 5.464, 24.679], ["Al", 3.997, 0.503, 24.679], ["Al", 6.335, 3.81, 24.679], ["Ni", 7.504, 7.944, 26.704], ["Ni", 7.504, 2.984, 26.704], ["Ni", 2.828, 6.29, 26.704], ["Ni", 2.828, 1.33, 26.704], ["Ni", 5.166, 4.637, 26.704], ["Al", 0.49, 0.503, 26.704], ["Al", 2.828, 3.81, 26.704], ["Al", 5.166, 7.117, 26.704], ["Al", 5.166, 2.157, 26.704], ["Al", 7.504, 5.464, 26.704], ["Al", 3.57, 7.386, 14.623], ["Al", 3.858, 5.506, 16.613], ["Al", 5.715, 0.719, 14.456], ["Al", 6.244, 6.17, 14.612], ["Ni", 3.349, 2.338, 14.597], ["Ni", 0.966, 1.48, 14.571], ["Ni", 7.459, 5.473, 18.744], ["Ni", 5.747, 3.048, 14.618], ["Al", 2.305, 5.766, 12.555], ["Al", 2.408, 0.84, 12.707], ["Al", 4.576, 4.101, 12.784], ["Al", 7.048, 7.439, 12.384], ["Al", 6.968, 2.476, 12.582], ["Ni", 6.941, 4.963, 12.65], ["Ni", 2.408, 8.212, 12.579], ["Ni", 2.237, 3.346, 12.573], ["Ni", 4.702, 6.59, 12.518], ["Ni", 4.673, 1.639, 12.502], ["Al", 8.159, 4.131, 10.553], ["Al", 3.52, 7.437, 10.535], ["Al", 3.482, 2.494, 10.561], ["Al", 5.857, 5.769, 10.529], ["Al", 5.859, 0.835, 10.527], ["Ni", 5.807, 3.315, 10.588], ["Ni", 8.227, 6.606, 10.485], ["Ni", 1.172, 1.64, 10.598], ["Ni", 3.532, 4.95, 10.573], ["Ni", 3.474, 0.021, 10.529], ["Ni", 2.917, 1.289, 18.629], ["Ni", 4.973, 4.688, 18.648], ["Ni", 7.576, 8.018, 18.557], ["Ni", 7.56, 2.877, 18.72], ["Ni", 2.816, 6.325, 18.71], ["Al", 5.203, 2.184, 18.637], ["Al", 1.249, 3.898, 14.703], ["Al", 0.602, 0.485, 18.397], ["Al", 2.671, 3.851, 18.484], ["Al", 5.292, 7.072, 18.639], ["Ni", 3.987, 3.008, 20.595], ["Ni", 6.28, 6.293, 20.727], ["Ni", 6.378, 1.308, 20.603], ["Ni", 1.687, 4.599, 20.674], ["Ni", 3.974, 7.941, 20.598], ["Al", 6.348, 3.848, 20.574], ["Al", 8.615, 7.095, 20.615], ["Al", 1.695, 2.126, 20.654], ["Al", 3.971, 5.472, 20.684], ["Al", 4.016, 0.501, 20.637], ["Ni", 5.173, 4.619, 22.67], ["Ni", 7.507, 7.951, 22.662], ["Ni", 7.497, 2.979, 22.651], ["Ni", 2.804, 6.287, 22.674], ["Ni", 2.839, 1.326, 22.667], ["Al", 7.501, 5.456, 22.668], ["Al", 0.491, 0.496, 22.651], ["Al", 2.831, 3.801, 22.666], ["Al", 5.148, 7.124, 22.667], ["Al", 5.173, 2.157, 22.629], ["Ni", 6.452, 1.665, 16.622], ["O", 7.301, 5.174, 15.772], ["O", 7.165, 7.68, 15.426], ["Al", 3.916, 0.734, 16.51], ["O", 4.896, 6.629, 15.656], ["Ni", 4.214, 3.161, 16.65], ["Al", 8.166, 6.633, 16.687], ["Al", 6.501, 4.003, 16.934], ["Ni", 1.842, 2.31, 16.601], ["O", 2.53, 6.276, 15.611]]}, "run_times": ["r²SCAN relaxation of a bulk crystal, in our DFT code (2 atoms): 10 s on 8 vCPUs (AMD EPYC).", "r²SCAN relaxation of the bulk crystals on their common plane lattice, in our DFT code (2 atoms): 14 s on 8 vCPUs (AMD EPYC).", "search for the stack's forms with the learned potentials PET-MAD-XS and PET-MAD, 4 runs (108 to 110 atoms): 1,425 to 4,483 s each on 16 vCPUs (AMD EPYC, Intel Xeon).", "r²SCAN relaxation of the stack, in our DFT code, 12 runs (106 to 112 atoms): 12 to 24 s each on one H200.", "r²SCAN single point of a strained bulk crystal, in our DFT code (2 atoms): 20 s on 8 vCPUs (AMD EPYC).", "r²SCAN single point, in our DFT code, 3 runs (108 to 110 atoms): 54 to 76 s each on one H200.", "search for the weakest cut with the learned potentials PET-MAD-XS and PET-MAD, 4 runs (108 atoms): 171 to 319 s each on 16 vCPUs (AMD EPYC, Intel Xeon).", "r²SCAN relaxation of one of the parted halves, in our DFT code, 12 runs (40 to 68 atoms): 8 to 14 s each on one H200.", "r²SCAN relaxation of one of the parted halves, in our DFT code, 6 runs (40 to 68 atoms): 41 to 320 s each on 16 vCPUs (AMD EPYC, Intel Xeon).", "r²SCAN single point, in our DFT code, 2 runs (40 to 68 atoms): 1,013 to 2,062 s each on 16 vCPUs (AMD EPYC, Intel Xeon).", "PBEsol relaxation of a bulk crystal, in our DFT code (2 atoms): 11 s on 8 vCPUs (AMD EPYC).", "PBEsol single point, in our DFT code, 2 runs (40 to 68 atoms): 207 to 331 s each on 16 vCPUs (AMD EPYC).", "RPBE relaxation of a bulk crystal, in our DFT code (2 atoms): 12 s on 8 vCPUs (AMD EPYC).", "RPBE single point, in our DFT code, 2 runs (40 to 68 atoms): 272 to 589 s each on 16 vCPUs (Intel Xeon).", "PBEsol single point, in our DFT code (108 atoms): 21 s on one H200.", "RPBE single point, in our DFT code (108 atoms): 27 s on one H200.", "r²SCAN transmission in our DFT code, 3 runs (208 to 210 atoms): 81 to 107 s each on one H200.", "PBEsol transmission in our DFT code (208 atoms): 67 s on one H200.", "LAK transmission in our DFT code (208 atoms): 100 s on one H200."]}